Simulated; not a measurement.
{"formula": "NaCeNiF6", "space_group": "P-31c", "property": "magnetic ground state among collinear orders", "method": {"name": "r²SCAN+U (U = 1 eV on Ce and 2.4 eV on Ni)", "program": "dft", "known_error": "On oxides and halides with a U in our tests, it told rightly whether a magnet has a net moment or is an antiferromagnet in 158 of 184, missed measured ordered moments by 0.3 μB on average, and gave an order to 10 of 11 that really have none."}, "notes": ["The moments are spins alone, and a site's is that within a sphere whose radius is about 0.4 of its atom's shortest bond.", "In our tests on five chlorides and bromides, the gap in r²SCAN with a U was up to 1.5 eV too narrow. We have tested no fluoride, whose gap may be several eV too narrow."], "caution": "Some of these results are doubtful; see the notes after them.", "structure": {"cell": {"a": 5.771, "c": 8.874}, "sites": [["Na", "2b", 0, 0, 0], ["Ce", "2c", "1/3", "2/3", 0.25], ["Ni", "2d", "2/3", "1/3", 0.25], ["F", "12i", 0.0405, 0.3691, 0.6289]], "relaxed_in": "r²SCAN+U (U = 1 eV on Ce and 2.4 eV on Ni)", "starting_structure": "a calculated one from the Alexandria database"}, "values": {"magnetic_order": "antiferromagnetic", "kind_of_order_is_decided_in_this_method": false, "net_moment_μB_per_formula_unit": 0.0, "site_moments_μB": {"Ce": [0.94, -0.94], "Ni": [1.75, -1.75], "F": [0.04, -0.04]}, "list_of_orders": [{"order": "the ground state's order (spins opposed in all of the Ni–Ni pairs at 5.55 Å, all of the Ce–Ce pairs at 5.55 Å and all of the Ce–Ni pairs at 3.33 Å)", "energy_meV_per_magnetic_atom": -0.1}, {"order": "spins opposed in half of the Ni–Ni pairs at 5.55 Å, half of the Ce–Ce pairs at 5.55 Å and all of the Ce–Ni pairs at 3.33 Å", "energy_meV_per_magnetic_atom": -0.1}, {"order": "Ce opposed to Ni (spins opposed in none of the Ni–Ni pairs at 5.55 Å, none of the Ce–Ce pairs at 5.55 Å and all of the Ce–Ni pairs at 3.33 Å)", "energy_meV_per_magnetic_atom": -0.1}, {"order": "parallel spins", "energy_meV_per_magnetic_atom": 0}]}, "ground_state": {"method": "r²SCAN+U", "program": "dft", "energy_above_hull_meV_per_atom": 123}, "notes_on_the_results": {"notes": ["By their coarse meshes of k-points, the list's energies can be several meV off.", "The lowest orders that were compared lie within 1 meV per magnetic atom of each other, so in this method the crystal would order only below about 10 K, if at all, unless other pairs of spins couple more strongly.", "The magnetic order is undecided, since the lowest states are too close to rank with confidence. One of them has a net moment of 1.0 μB per formula unit, and the values are for another. Ni spins are opposed in all of the Ni–Ni pairs at 5.55 Å and in none at 5.77 Å. Ce spins are opposed in all of the Ce–Ce pairs at 5.55 Å and in none at 5.77 Å. The spins form alternating (100) layers, 1.7 to 3.3 Å apart.", "This is the lowest state found from 15 collinear starts. The list's distances and energies, per Ce or Ni atom, are from rougher runs with fewer k-points, on the structure relaxed from parallel spins. With the full k-points, and relaxed only where that promised a gain, this state lies 0.1 meV per Ce or Ni atom below parallel spins. Relaxing this order promised next to no gain, so its structure is the one to which the parallel start relaxed. The list leaves out further states, from −0.1 up.", "The electrons with a U may settle in several states, and this is the lowest that a search found in this cell. The moment on Ce is the spin alone, without the orbital moment, which opposes the spin and is usually larger. A run that starts from free atoms' orbitals, with high parallel spins, ends instead in another insulating state. That lies 37 meV per atom above the lowest state that a search of the orbitals finds, with both on a starting guess that a learned potential had relaxed and DFT hadn't."]}}